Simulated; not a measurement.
{"formula": "LiSr2GeH", "space_group": "P2_1/m", "property": "refractive index and optical absorption", "method": {"name": "r²SCAN by independent particles, moved to HSE06's gap, without excitons, local fields, phonons or spin–orbit coupling", "program": "dft", "known_error": "In our tests on 54 crystals with direct gaps over 1.2 eV, it missed the refractive index measured below the gap by 3% on average, while Abbe numbers were about a quarter too high, and absorption near the edge was often only half the measured."}, "notes": ["The onsets share the error of HSE06's gap. In our tests on 150 semiconductors to which it gave 1 to 4 eV, HSE06 missed the measured gap by 0.3 eV on average, and was up to about 1 eV too narrow in ionic ones.", "Coordinates of k are in the reciprocal axes of the conventional cell."], "structure": {"cell": {"a": 6.678, "b": 4.596, "c": 8.196, "beta": 107.83}, "sites": [["Li", "2e", 0.0715, 0.25, 0.2246], ["Sr", "2e", 0.6843, 0.25, 0.912], ["Sr", "2e", 0.7469, 0.25, 0.4439], ["Ge", "2e", 0.1464, 0.25, 0.7993], ["H", "2e", 0.355, 0.25, 0.3462]], "relaxed_in": "r²SCAN", "starting_structure": "a calculated one from the Alexandria database"}, "values": {"refractive_index_at_long_wavelengths": 3.18, "electronic_permittivity": 10.1, "refractive_index_at_589_nm": 3.49, "refractive_index_at_589_nm_by_polarisation": {"at 28° from a": 3.6, "along b": 3.37, "at 46° from c": 3.65}, "birefringence_at_long_wavelengths": 0.342, "birefringence_at_589_nm": 0.273, "abbe_number": null, "onset_of_direct_absorption_at_1_per_μm_eV": 1.32, "onset_above_band_gap_eV": 0.24, "onset_of_direct_absorption_at_10_per_μm_eV": 1.57, "direct_absorption_at_589_nm_per_μm": 38, "efficiency_of_an_ideal_solar_cell_0.5_μm_thick_by_direct_absorption_percent": 26.2}, "ground_state": {"method": "r²SCAN", "program": "dft", "energy_above_hull_meV_per_atom": 38, "magnetic_order": "none"}, "notes_on_the_results": {"notes": ["Every transition is moved up by 0.21 eV, which makes the least direct gap 1.12 eV, as in HSE06. The band gap in HSE06 is 1.08 eV, and without phonons nothing is absorbed between the two.", "The transition across r²SCAN's least direct gap, at a point near k = (0.1, 0, 0.43), is forbidden or nearly so: its Kane energy 2|p|²/m is under 0.01 eV. The first transition at that point whose mean Kane energy is 1 eV or more lies 1.11 eV higher.", "Some polarisation reaches 1 per μm at 1.28 eV, and at 1.54 eV all of them do, a spread of 0.27 eV. The first polarisation lies along b and the last nearly perpendicular to the bc plane, 90° apart.", "Up to 8 eV, the mean ε₂, smoothed by 0.1 eV, has peaks of 13 at 2.0 eV and 15 at 2.6 eV.", "Light of 589 nm lies above the direct gap, so the index there is the real part of a complex one, which we haven't tested and which can change fast with the wavelength. The mean index doesn't rise from 656 nm to 486, where it is 4.06 and 3.62, so it has no Abbe number.", "Sunlight (AM1.5G) offers 44.7 mA/cm² above the band gap of 1.08 eV, of which a film 500 nm thick on a mirror, with no reflection at its front, absorbs 36.5. With only the radiative loss of a perfect absorber with that gap, a film's efficiency would be 26.2%.", "The remaining notes are on the crystal's structure and ground state.", "At its size, the gap in r²SCAN is typically 20 to 40% too narrow, by our tests, and can be under half the real one."]}, "run_times": {"this_property": ["HSE06 single point with band energies (10 atoms, 72 k-points, bands at 9 k-points): 27 s on 16 vCPUs (Intel Xeon).", "r²SCAN single point with independent-particle optics (10 atoms, 144 k-points, 72-point k-mesh for the optics, 103 bands, k·p interpolation between the k-points): 88 s on 4 vCPUs (Intel Xeon).", "r²SCAN single point with independent-particle optics (10 atoms, 144 k-points, 1 k-point for the optics, 36 empty bands): 33 s on 4 vCPUs (Intel Xeon).", "Together these used 15 vCPU-minutes."]}}